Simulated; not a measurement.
{"formula": "V3Ir2Pt", "space_group": "P4/mmm", "property": "electric field gradients and quadrupole couplings", "method": {"name": "r²SCAN", "program": "dft", "known_error": "These runs use the DFT code's usual PAW data, as the ground state did."}, "notes": ["The gradients are for atoms at rest. Vzz is the tensor's principal value of largest size. A coupling is the size of eQVzz/h, for the isotope's tabulated quadrupole moment Q (Stone, IAEA, INDC(NDS)-0833, 2021). A site's number counts its element's sites in the structure's order.", "Spin–orbit coupling is left out, which can move the gradients at and beside Ir and Pt. In our tests it moved some heavy elements' by next to nothing, and Bi's in Bi₂Se₃ by over half.", "We haven't compared a gradient at Pt with measurement, so the known error doesn't cover it.", "The gradients are those of the magnetic state, whose order, uneven filling of the orbitals or slight distortion can give a site a gradient or an asymmetry that the structure's symmetry forbids. Where it makes a site's atoms differ, the largest is given. An NQR line leaves out the hyperfine field of that order, which would split it."], "caution": "Some of these results are doubtful; see the notes after them.", "values": {"sites": {"V1": {"Vzz_1e21_V_per_m2": 1.09, "asymmetry": 0.0, "isotope": "51V", "quadrupole_coupling_size_MHz": 1.37, "highest_NQR_line_MHz": 0.294}, "V2": {"Vzz_1e21_V_per_m2": 2.82, "asymmetry": 0.0, "isotope": "51V", "quadrupole_coupling_size_MHz": 3.54, "highest_NQR_line_MHz": 0.759}, "Ir": {"Vzz_1e21_V_per_m2": 12.3, "asymmetry": 0.0, "Vzz_axis": "along c", "isotope": "191Ir", "quadrupole_coupling_size_MHz": 243, "highest_NQR_line_MHz": 122}, "Pt": {"Vzz_1e21_V_per_m2": 2.46, "asymmetry": 0.0}}}, "structure": {"cell": {"a": 2.727, "c": 11.166}, "sites": [["V", "1a", 0, 0, 0], ["V", "2g", 0, 0, 0.3263], ["Ir", "2h", 0.5, 0.5, 0.1637], ["Pt", "1d", 0.5, 0.5, 0.5]], "relaxed_in": "r²SCAN", "starting_structure": "a calculated one from the Alexandria database"}, "ground_state": {"method": "r²SCAN", "program": "dft", "energy_above_hull_meV_per_atom": 46, "magnetic_order": "antiferromagnetic"}, "notes_on_the_results": {"notes": ["By Löwdin's projections in the DFT code, Ir's d orbitals hold 7.93 electrons, and dxy + dx²−y² − (dxz + dyz)/2 − dz² is 0.00, with z along the axis of Vzz. These counts move charge from anions to cations, so they compare only between sites with like neighbours, and to about 0.03 electron. A positive imbalance makes Vzz more positive, but uneven p orbitals, which aren't counted, often outweigh it.", "The gradient at Pt is what is left of large parts that cancel.", "The gradient at Ir is less sure than the known error says.", "At V1, V2 and Pt, a coarser mesh of k-points may change the gradient by up to a quarter, or by 0.04 × 10²¹ V/m² where it is small.", "The remaining notes are on the crystal's structure and ground state.", "DFT often gives a metal weak moments that the real one lacks, so this one's may not be real."]}, "run_times": {"this_property": ["r²SCAN single point with electric field gradients (12 atoms, 1,152 k-points, spin-polarised): 9.5 min on 4 vCPUs (Intel Xeon).", "r²SCAN single point with electric field gradients on a coarser k-mesh as a check (12 atoms, 675 k-points, spin-polarised): 2.2 min on 4 vCPUs (Intel Xeon).", "r²SCAN single point, 2 runs (12 atoms, 675 k-points, spin-polarised): 30 to 33 s each on 16 vCPUs (AMD EPYC).", "Together these used 63 vCPU-minutes."]}}